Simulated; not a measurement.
{"formula": "NbB2", "space_group": "I4_1/amd", "property": "plasma frequency and Fermi velocity", "method": {"name": "r²SCAN", "program": "The DFT code and BoltzTraP2 26.3.1", "known_error": "In our tests on 28 metals, its plasma frequencies missed the measured ones by 13% in the median and were mostly too high, most of all in the magnets Fe and FeSn, at 1.7 and 2.6 times the measured."}, "notes": ["BoltzTraP2 interpolated the bands from 759 irreducible k-points. The sums over the Fermi surface are at 300 K, without spin–orbit coupling. The plasma frequency is Drude's, unscreened. All electrons are taken to have one mean free path λ, which isn't calculated. Correlations that make electrons heavier are left out."], "caution": "The crystal's structure or ground state is in some doubt; see the notes after the results.", "values": {"plasma_frequency_eV": 8.08, "rms_fermi_velocity_1e5_m_per_s": 8.41, "resistivity_times_mean_free_path_1e-16_ohm_m2": 6.56, "lowest_plasma_frequency_eV": 7.78, "highest_plasma_frequency_eV": 8.22, "resistivity_times_mean_free_path_along_best_axis_1e-16_ohm_m2": 6.34, "resistivity_times_mean_free_path_along_worst_axis_1e-16_ohm_m2": 7.04}, "structure": {"origin_choice": 2, "cell": {"a": 3.201, "c": 10.79}, "sites": [["Nb", "4a", 0, 0.75, 0.125], ["B", "8e", 0, 0.25, 0.2918]], "relaxed_in": "r²SCAN", "starting_structure": "a calculated one from the Alexandria database"}, "ground_state": {"method": "r²SCAN", "program": "dft", "energy_above_hull_meV_per_atom": 19, "magnetic_order": "none"}, "notes_on_the_results": {"notes": ["The plasma frequency is 8.22 eV in the ab plane and 7.78 along c, with a root mean square of 8.08. On their own k-mesh, these sums have 0.33 states per eV and atom at the Fermi level.", "The resistivity times λ is 6.34 × 10⁻¹⁶ Ω m² in the ab plane and 7.04 along c, with a harmonic mean of 6.56.", "The remaining notes are on the crystal's structure and ground state.", "Another structure of this formula, one from the Materials Project in space group P6/mmm, lies 17 meV per atom below the crystal."]}, "run_times": {"this_property": ["r²SCAN single point with band energies, 4 runs (6 atoms, 800 k-points): from 7 s (bands at 117 k-points) to 11 s (bands at 335 k-points) on 4 vCPUs (AMD EPYC), summing to 36 s.", "r²SCAN single point with band energies (6 atoms, 800 k-points, bands at 759 k-points): 7 s on 16 vCPUs (AMD EPYC).", "BoltzTraP2, band interpolation and Boltzmann transport, 3 runs (6 atoms, 3 bands): from 8 s (117 irreducible k-points) to 11 s (759 irreducible k-points) on 4 vCPUs (AMD EPYC), summing to 27 s.", "Together these used 6.1 vCPU-minutes."]}}